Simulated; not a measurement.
{"formula": "TiCl3", "space_group": "P3_1", "property": "magnetic ground state among collinear orders", "method": {"name": "r²SCAN+U+rVV10 (U = 1.4 eV on Ti)", "program": "dft", "known_error": "On oxides and halides with a U in our tests, it told rightly whether a magnet has a net moment or is an antiferromagnet in 158 of 184, missed measured ordered moments by 0.3 μB on average, and gave an order to 10 of 11 that really have none. Its competing phases and elements may have used one too. Put on one zero, their energies agreed within 0.13 meV per atom in nine of ten, but about one magnetic run in fifty ended in another state."}, "notes": ["The moments are spins alone, and a site's is that within a sphere whose radius is about 0.4 of its atom's shortest bond.", "A label such as Ti1 counts that element's sites, in the structure's order.", "In our tests on five chlorides and bromides, the gap in r²SCAN with a U was up to 1.5 eV too narrow.", "A U can give moments to a compound with one d electron that really has none, as it does the metal SrVO₃, and VO₂, whose ions really pair.", "With a U, an order of the d orbitals can distort a crystal far more than it really does."], "caution": "Some of these results are doubtful; see the notes after them.", "values": {"magnetic_order": "ferrimagnetic", "kind_of_order_is_decided_in_this_method": true, "net_moment_μB_per_formula_unit": 0.0, "site_moments_μB": {"Ti1": [0.81, -0.81], "Ti2": [0.81, -0.81]}, "list_of_orders": [{"order": "spins opposed in all of the Ti1–Ti2 pairs at 3.54 Å, 1/3 at 3.62 Å and all of the Ti1–Ti1 pairs at 6.16 Å", "energy_meV_per_magnetic_atom": -2.3}, {"order": "the ground state's order (spins opposed in all of the Ti1–Ti2 pairs at 3.54 Å, all at 3.62 Å and 2/3 of the Ti1–Ti1 pairs at 6.16 Å)", "energy_meV_per_magnetic_atom": -1.7}, {"order": "spins opposed in 2/3 of the Ti1–Ti2 pairs at 3.54 Å, 2/3 at 3.62 Å and none of the Ti1–Ti1 pairs at 6.16 Å", "energy_meV_per_magnetic_atom": -1.4}, {"order": "parallel spins", "energy_meV_per_magnetic_atom": 0}]}, "structure": {"cell": {"a": 6.186, "c": 17.549}, "sites": [["Ti", "3a", 0.0941, 0.2122, 0], ["Ti", "3a", 0.1116, 0.5573, 0.3335], ["Cl", "3a", 0.0901, 0.2111, 0.2553], ["Cl", "3a", 0.1, 0.8698, 0.4137], ["Cl", "3a", 0.1206, 0.5402, 0.0782], ["Cl", "3a", 0.1399, 0.5805, 0.5888], ["Cl", "3a", 0.4173, 0.188, 0.079], ["Cl", "3a", 0.4283, 0.2302, 0.5856]], "relaxed_in": "r²SCAN+U+rVV10 (U = 1.4 eV on Ti)", "starting_structure": "a measured one from the Crystallography Open Database"}, "ground_state": {"method": "r²SCAN+U+rVV10", "program": "dft", "energy_above_hull_meV_per_atom": 0}, "notes_on_the_results": {"notes": ["By their coarse meshes of k-points, the list's energies can be several meV off.", "The crystal's relaxation began in space group P3_112 with 24 atoms in the primitive cell, and didn't keep that symmetry.", "Its opposed Ti moments are equal, as in an antiferromagnet, and it counts as ferrimagnetic only because no symmetry relates their sites. Spins are opposed in all of the Ti1–Ti2 pairs at 3.47 Å and in all at 3.62 Å.", "This is the lowest state found from 21 collinear starts. The list's distances and energies, per Ti, are from rougher runs with fewer k-points, on the structure relaxed from parallel spins. With the two compared states relaxed and with the full k-points, this state lies 5.3 meV per Ti below parallel spins. The order that is lowest in the list was relaxed too, and ended clearly higher. In rougher runs, whose k-points may differ, another magnetic order has nearly the lowest one's energy, and a gap in r²SCAN+U+rVV10 that is about 0.3 eV narrower. The list leaves out further states, from −1.4 up.", "The electrons with a U may settle in several states, and this is the lowest that a search found in this cell. The orbitals with a U have less symmetry than the starting structure, and the atoms were free to follow. A run that starts from free atoms' orbitals, with high parallel spins, ends instead in another insulating state. That lies 2 meV per atom above the lowest state that a search of the orbitals finds, with both on a starting guess that a learned potential had relaxed and DFT hadn't."]}}